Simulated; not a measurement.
{"formula": "TaVSb4", "space_group": "Cm", "property": "relaxed structure and formation energy", "method": {"name": "r²SCAN", "program": "dft", "known_error": "On magnetic metals in our tests, it missed measured formation enthalpies by 0.08 eV per atom and volumes by 2% on average. Its competing phases and elements may have used any of our builds. Put on one zero, their energies agreed within 0.13 meV per atom in nine of ten, but about one magnetic run in fifty ended in another state."}, "notes": ["A learned potential took the relaxation's first steps, and DFT finished it. No distortion of lower symmetry was looked for, except any that an order of spins or orbitals brings, so the crystal may be unstable against one.", "The values with spin–orbit coupling rest on a further run, with no atom moved and the spins started along c. All the others leave it out.", "The hull is built from a list of measured and predicted phases of these elements, in the same method. Most of those were relaxed by a learned potential and then loosely by DFT, which in a few left the potential's cell as it was.", "In our tests the cohesive energies of 22 transition metals missed by 0.4 eV per atom on average, and a compound carries its elements' errors in proportion.", "The states at the Fermi level are averaged over about 0.1 eV.", "A label such as Sb1 counts that element's sites, in the structure's order.", "The formation energy is relative to bcc Ta, bcc V and rhombohedral Sb.", "Our list of phases has no other structure of this formula, so none was compared."], "caution": "Some of these results are doubtful; see the notes after them.", "structure": {"cell": {"a": 10.162, "b": 3.648, "c": 8.219, "beta": 120.67}, "sites": [["Ta", "2a", 0, 0, 0], ["V", "2a", 0.3004, 0, 0.3782], ["Sb", "2a", 0.2957, 0, 0.7192], ["Sb", "2a", 0.5585, 0, 0.3037], ["Sb", "2a", 0.7487, 0, 0.0854], ["Sb", "2a", 0.993, 0, 0.6416]], "relaxed_in": "r²SCAN", "before_relaxation": {"source": "a calculated one from the Open Quantum Materials Database", "space_group": "Cm", "cell": {"a": 10.23, "b": 3.646, "c": 8.236, "beta": 120.67}, "sites": [["Ta", "2a", 0, 0, 0], ["V", "2a", 0.2991, 0, 0.3759], ["Sb", "2a", 0.2952, 0, 0.7181], ["Sb", "2a", 0.5585, 0, 0.3064], ["Sb", "2a", 0.7478, 0, 0.0821], ["Sb", "2a", 0.9925, 0, 0.6396]]}}, "values": {"formation_energy_eV_per_atom": -0.134, "energy_above_hull_meV_per_atom": 52, "cohesive_energy_eV_per_atom": 3.94, "band_gap_eV": 0.0, "states_at_fermi_level_per_eV_per_atom": 0.15, "unenhanced_sommerfeld_coefficient_mJ_per_K2_per_mol_of_atoms": 0.36, "density_g_per_cm3": 9.11, "volume_Å3_per_atom": 21.84, "magnetic_order": "antiferromagnetic", "kind_of_order_is_decided_in_this_method": false, "net_moment_μB_per_formula_unit": 0.0, "formation_energy_with_spin_orbit_eV_per_atom": -0.132, "band_gap_with_spin_orbit_eV": 0.0, "states_at_fermi_level_with_spin_orbit_per_eV_per_atom": 0.15, "dimensions_of_bonding": 3, "is_polar": true, "nearest_neighbours_Å": {"V–Sb": 2.74, "Sb–Sb": 2.8, "Ta–Sb": 2.84}, "neighbours": {"Ta": "8 Sb at 2.84 to 2.97 Å, 1 V at 3.05 Å and 2 Ta at 3.65 Å", "V": "8 Sb at 2.74 to 2.98 Å and 1 Ta at 3.05 Å", "Sb1": "3 Sb (1 at 2.80 and 2 at 3.01 Å), 1 V at 2.83 Å and 2 Ta at 2.84 Å", "Sb2": "3 V (2 at 2.87 and 1 at 2.98 Å), 2 Ta at 2.90 Å and 3 Sb (1 at 3.24 and 2 at 3.27 Å)", "Sb3": "2 V at 2.85 Å, 3 Ta (2 at 2.90 and 1 at 2.97 Å) and 3 Sb (1 at 3.24 and 2 at 3.27 Å)", "Sb4": "2 V at 2.74 Å, 3 Sb (1 at 2.80 and 2 at 3.01 Å) and 1 Ta at 2.91 Å"}, "shortest_distances_of_other_pairs_Å": {"V–V": 3.65}, "lowest_mixture_of_other_formulas": [{"formula": "TaSb2", "space_group": "C2/m", "share_of_atoms": 0.5, "formation_energy_eV_per_atom": -0.18, "structure_is_from": "the Materials Project"}, {"formula": "V3Sb4", "space_group": "C2/m", "share_of_atoms": 0.389, "formation_energy_eV_per_atom": -0.247, "structure_is_from": "Alexandria"}, {"formula": "Sb", "share_of_atoms": 0.111}], "energy_above_that_mixture_meV_per_atom": 52}, "notes_on_the_results": {"notes": ["The magnetic order is undecided, since the lowest states are too close to rank with confidence. Only some starts reach its moments, and DFT often gives such a metal moments that the real one lacks, so this one's may not be real.", "It has no gap, as the valence and conduction bands overlap, by at least 0.27 eV.", "With spin–orbit coupling it has no gap, as the valence and conduction bands overlap by at least 0.26 eV. Without it there is none, as they overlap by at least 0.27 eV. The two overlaps come from different k-points, so a change in them needn't all be the coupling's."]}, "run_times": {"relaxation_and_ground_state": ["The learned potential PET-OMat, first guess at the structure, which DFT may not use (6 atoms): 11 s on 4 vCPUs (AMD EPYC).", "r²SCAN single point, 8 runs (6 atoms): from 12 s (81 k-points, spin-polarised) to 36 s (384 k-points, spin-polarised, light settings) on 4 vCPUs (AMD EPYC), summing to 3.3 min.", "r²SCAN single point, 6 runs: from 12 s (6 atoms, 864 k-points) to 66 s (12 atoms, 432 k-points, spin-polarised) on 16 vCPUs (AMD EPYC), summing to 3.3 min.", "r²SCAN relaxation, 2 runs (6 atoms, 300 k-points): 9 s (2 steps) and 13 s (6 steps) on 16 vCPUs (AMD EPYC).", "r²SCAN single point with band energies, 3 runs (12 atoms, 432 k-points, spin-polarised): from 60 s (bands at 37 k-points) to 2.1 min (bands at 466 k-points) on 16 vCPUs (AMD EPYC), summing to 4.2 min.", "r²SCAN single point with density of states (12 atoms, 96 k-points, 768-point k-mesh for the density of states, spin-polarised): 57 s on 16 vCPUs (AMD EPYC).", "r²SCAN+SOC single point with density of states (12 atoms, 96 k-points, 768-point k-mesh for the density of states): 3.2 min on 16 vCPUs (AMD EPYC).", "r²SCAN+SOC single point with band energies (12 atoms, 96 k-points, bands at 15 k-points): 86 s on 16 vCPUs (AMD EPYC).", "Together these used 3.8 vCPU-hours."]}}